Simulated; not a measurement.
{"formula": "Y8PtIn3", "space_group": "P6_3mc", "property": "relaxed structure and formation energy", "method": {"name": "r²SCAN", "program": "dft", "known_error": "On alloys and other crystals with few anions or none in our tests, it missed measured formation enthalpies by 0.05 eV per atom and volumes by 1.5% on average. Its competing phases and elements may have used any of our builds. Put on one zero, their energies agreed within 0.13 meV per atom in nine of ten, but about one magnetic run in fifty ended in another state."}, "notes": ["A learned potential took the relaxation's first steps, and DFT finished it. No distortion of lower symmetry was looked for, except any that an order of spins or orbitals brings, so the crystal may be unstable against one.", "The values with spin–orbit coupling rest on a further run, with no atom moved and the spins started along c. All the others leave it out.", "The hull is built from a list of measured and predicted phases of these elements, in the same method. Most of those were relaxed by a learned potential and then loosely by DFT, which in a few left the potential's cell as it was.", "In our tests the cohesive energies of 22 transition metals missed by 0.4 eV per atom on average, and a compound carries its elements' errors in proportion.", "The states at the Fermi level are averaged over about 0.1 eV.", "A label such as Y1 counts that element's sites, in the structure's order.", "The formation energy is relative to hcp Y (ferromagnetic in r²SCAN, unlike the real metal; the moments lower that metal by about 40 meV per Y atom), fcc Pt and tetragonal In.", "Our list of phases has no other structure of this formula, so none was compared."], "caution": "Some of these results are doubtful; see the notes after them.", "values": {"formation_energy_eV_per_atom": -0.642, "energy_above_hull_meV_per_atom": 0, "cohesive_energy_eV_per_atom": 4.46, "band_gap_eV": 0.0, "states_at_fermi_level_per_eV_per_atom": 0.49, "unenhanced_sommerfeld_coefficient_mJ_per_K2_per_mol_of_atoms": 1.16, "density_g_per_cm3": 6.18, "volume_Å3_per_atom": 28.0, "magnetic_order": "antiferromagnetic", "kind_of_order_is_decided_in_this_method": false, "net_moment_μB_per_formula_unit": 0.0, "formation_energy_with_spin_orbit_eV_per_atom": -0.644, "band_gap_with_spin_orbit_eV": 0.0, "states_at_fermi_level_with_spin_orbit_per_eV_per_atom": 0.49, "dimensions_of_bonding": 3, "is_polar": true, "nearest_neighbours_Å": {"Y–Pt": 2.78, "Y–In": 3.09}, "neighbours": {"Y1": "6 In (3 at 3.42 and 3 at 3.51 Å) and 8 Y (2 at 3.53, 3 at 3.55 and 3 at 3.70 Å)", "Y2": "1 Pt at 2.78 Å, 3 In at 3.21 Å and 9 Y (3 at 3.61, 3 at 3.72 and 3 at 3.73 Å)", "Y3": "1 Pt at 2.93 Å, 4 In (2 at 3.09, 1 at 3.28 and 1 at 3.78 Å) and 7 Y at 3.39 to 3.73 Å [distorted anticuboctahedron]", "Y4": "1 Pt at 2.93 Å, 4 In (2 at 3.30 and 2 at 3.83 Å) and 8 Y at 3.39 to 3.72 Å", "Pt": "7 Y (1 at 2.78 and 6 at 2.93 Å)", "In": "11 Y at 3.09 to 3.83 Å"}, "lowest_mixture_of_other_formulas": [{"formula": "Y14Pt3In3", "space_group": "P4_2/nmc", "share_of_atoms": 0.556, "formation_energy_eV_per_atom": -0.696, "structure_is_by_analogy": true}, {"formula": "Y3In2", "space_group": "I4/mcm", "share_of_atoms": 0.278, "formation_energy_eV_per_atom": -0.592, "structure_is_by_analogy": true}, {"formula": "Y2In", "space_group": "P6_3/mmc", "share_of_atoms": 0.167, "formation_energy_eV_per_atom": -0.495, "structure_is_from": "the Materials Project"}], "energy_above_that_mixture_meV_per_atom": -9}, "structure": {"cell": {"a": 10.49, "c": 7.052}, "sites": [["Y", "2a", 0, 0, 0], ["Y", "2b", "1/3", "2/3", 0.1052], ["Y", "6c", 0.1741, 0.8259, 0.7722], ["Y", "6c", 0.4677, 0.5323, 0.4816], ["Pt", "2b", "1/3", "2/3", 0.7107], ["In", "6c", 0.1641, 0.8359, 0.2367]], "relaxed_in": "r²SCAN", "before_relaxation": {"source": "a guess, made by putting other elements into another crystal's structure, and relaxing or resizing it with learned potentials", "space_group": "P6_3mc", "cell": {"a": 10.483, "c": 6.999}, "sites": [["Y", "2a", 0, 0, 0], ["Y", "2b", "1/3", "2/3", 0.1047], ["Y", "6c", 0.1742, 0.8258, 0.7727], ["Y", "6c", 0.4686, 0.5314, 0.4811], ["Pt", "2b", "1/3", "2/3", 0.71], ["In", "6c", 0.1649, 0.8351, 0.2387]]}}, "notes_on_the_results": {"notes": ["The relaxed crystal is itself among the listed phases, one built by analogy with a form of Y₈CoIn₃.", "The magnetic order is undecided, since the lowest states are too close to rank with confidence. DFT often gives a metal weak moments that the real one lacks, so this one's may not be real."]}, "run_times": {"relaxation_and_ground_state": ["The learned potential PET-MAD, first guess at the structure, which DFT may not use (24 atoms): 13 s on 4 vCPUs (Intel Xeon).", "r²SCAN single point, 2 runs (24 atoms): 31 s (80 k-points, light settings) and 3.3 min (36 k-points, spin-polarised) on 4 vCPUs.", "r²SCAN single point, 11 runs (spin-polarised): from 22 s (24 atoms, 80 k-points, light settings) to 4.0 min (48 atoms, 126 k-points) on 16 vCPUs (AMD EPYC), summing to 17 min.", "r²SCAN relaxation (24 atoms, 96 k-points, spin-polarised, 5 steps): 1.7 min on 16 vCPUs (AMD EPYC).", "r²SCAN single point with band energies (48 atoms, 126 k-points, bands at 67 k-points, spin-polarised): 24 min on 16 vCPUs (Intel Xeon).", "r²SCAN single point with density of states (48 atoms, 16 k-points, 128-point k-mesh for the density of states, spin-polarised): 2.5 min on 16 vCPUs (AMD EPYC).", "r²SCAN+SOC single point with density of states (48 atoms, 16 k-points, 128-point k-mesh for the density of states): 8.6 min on 16 vCPUs (AMD EPYC).", "Together these used 15 vCPU-hours."]}}